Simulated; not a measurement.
{"formula": "Cu2FeSnSe4", "space_group": "I-42m", "property": "lattice thermal conductivity", "of": {"temperature_K": 600}, "method": {"name": "the phonons' Boltzmann equation with three-phonon, four-phonon and isotope scattering but none by spins, and wave-like tunnelling between branches, on forces from r²SCAN", "program": "The DFT code, phono3py 4.13 and FourPhonon 1.3, with our own scripts for the force constants", "known_error": "In our tests near 300 K, some in PBEsol, crystals that were too anharmonic for this method or had imaginary modes came out at 0.3 to 4 times the measured value."}, "notes": ["The crystal is taken as perfectly ordered, and any mixing of its elements on one kind of site, as in a solid solution, would usually lower the conductivity, and greatly if their masses differ widely.", "Wavevectors q are in the reciprocal axes of the conventional cell.", "The values leave out spin–orbit coupling.", "The remaining notes are on the crystal's structure and ground state.", "r²SCAN can choose the wrong magnetic order, or give one to a crystal that really has none."], "caution": "Some of these results are doubtful; see the notes after them.", "structure": {"cell": {"a": 5.731, "c": 11.198}, "sites": [["Cu", "4d", 0, 0.5, 0.25], ["Fe", "2a", 0, 0, 0], ["Sn", "2b", 0, 0, 0.5], ["Se", "8i", 0.238, 0.238, 0.1334]], "relaxed_in": "r²SCAN", "starting_structure": "a calculated one from the Materials Project"}, "values": {"conductivity_W_per_m_K": null}, "ground_state": {"method": "r²SCAN", "program": "dft", "energy_above_hull_meV_per_atom": 28, "magnetic_order": "antiferromagnetic"}, "notes_on_the_results": {"notes": ["The conductivity isn't settled, since in displacements as large as thermal motion's at 600 K the cubic forces are 32.1% of the harmonic ones, and we trust force constants of the lattice at rest only up to 30%. Its phonons' widths are on average 5.8% of their frequencies. The fitted force constants give no imaginary phonon.", "The solution itself came to 2.87 W/(m K), as a mean over directions. That and the figures below may be far off, and count as no values. In our tests, crystals that were too anharmonic mostly came out at 0.4 to 0.9 times their measured conductivities, but CuI at 4 times. The force constants were fitted to the forces in 68 randomly displaced supercells, without the long-range forces of Born charges, which couldn't be calculated.", "By direction, the solution came to 2.93 W/(m K) in the plane of a and b, and 2.77 along c.", "The forces are those of the antiferromagnetic state that was calculated, at 0 K. Its spins then have less symmetry than the crystal, so the fit averages the force constants over their domains, and misses the harmonic forces by 1.0%. Heat that the spins carry is left out, and so is their scattering of phonons. That scattering would lower the lattice's part, above all where the spins are disordered. In our test at 300 K, MnF₂, MnO and MnTe, and NiO and Fe₂O₃ with a U, came out at 0.7 to 1.4 times their measured conductivities, but Cr₂O₃ at 3.4 times.", "The heat capacity is 1.78 MJ/(m³ K). In displacements as large as classical thermal motion's, the cubic forces are 32% of the harmonic ones. The strongest bonds set that figure, which says little of a loosely held atom. Over all the modes, most of which carry little heat, the phonons' widths are on average 5.8% of their frequencies, and would be 3.2% without four-phonon scattering. Four-phonon collisions make 27% of the scattering of those that carry the heat.", "Half of the heat is carried by phonons below 29 cm⁻¹, and nine tenths below 71, in a spectrum that reaches 252 and whose widest gap runs from 195 to 212. Half is carried by free paths of over 77 nm, in modes that hold 0.48% of the heat capacity. Half is carried by phonons that are faster than 2.1 km/s, and half by those that live longer than 34 ps. These medians follow whichever modes still carry the heat, so more scattering can raise them.", "By frequency, 25% of the heat is carried below 20 cm⁻¹, and from there, in steps of 10 cm⁻¹, the shares are 25, 19, 11, 6, 4, 3, 2 and 2%, with 3% above 100. By branch, counted from the lowest at each wavevector, the first 6 carry 33, 30, 22, 1, 2 and 2%, and the other 18 together 10%.", "These are the 8 modes with the largest shares of the heat on this mesh of 1,210 wavevectors, each with its number of equivalent wavevectors, its frequency, speed and lifetime, and their joint share: branch 3 at q = (1/11, 0, 0), ×4, 21 cm⁻¹, 3.9 km/s, 77 ps, 5.5%; branch 3 at q = (1/11, 0, 1/5), ×8, 33 cm⁻¹, 4.0 km/s, 30 ps, 4.3%; branch 2 at q = (1/11, 0, 1/5), ×8, 19 cm⁻¹, 2.4 km/s, 75 ps, 3.8%; branch 1 at q = (1/11, 0, 1/5), ×8, 13 cm⁻¹, 1.6 km/s, 150 ps, 3.5%; branch 1 at q = (1/11, 0, 0), ×4, 13 cm⁻¹, 2.3 km/s, 130 ps, 3.4%; branch 2 at q = (1/11, 0, 0), ×4, 13 cm⁻¹, 2.5 km/s, 100 ps, 3.0%; branch 3 at q = (1/11, 1/11, 0), ×4, 32 cm⁻¹, 4.2 km/s, 36 ps, 2.6%; branch 2 at q = (1/11, 1/11, 1/5), ×8, 18 cm⁻¹, 1.8 km/s, 97 ps, 2.5%. The modes nearest Γ also stand for the longer waves that the mesh misses, so their shares, and those of the lowest frequencies, depend on the mesh. The four-phonon rates are sampled at random, so the lifetime and share of a mode that is scattered mostly that way can be far off.", "It would be 36% higher without four-phonon scattering, the same with one isotope of each element, and 1% lower by relaxation times, which treat every collision as resisting the flow. Tunnelling between modes gives 6% of it, or 0.16 W/(m K), which is left out of the shares of the heat above. Our own correction for the longest sound waves, which phono3py's mesh samples poorly, gives 15% of the conductivity. In grains of 100 nm, whose walls scatter every phonon, it is 1.68 W/(m K), or 59% as much. Of the heat in those grains, tunnelling aside, half is carried below 39 cm⁻¹ and nine tenths below 89, and the lowest three branches carry 74%. With the bulk crystal's tunnelling, the conductivity within such a grain is 1.75 W/(m K) along a, 1.75 along b and 1.52 along c. Tunnelling isn't calculated again for the mean values without four-phonon scattering, with one isotope of each element and in grains, but is held at 0.16 W/(m K).", "By the fitted force constants, the lowest optical mode at Γ is 64 cm⁻¹, moving the atoms mostly perpendicular to c, with 39% of its kinetic energy on Se, 34% on Cu and 19% on Sn; and the lowest mode of the waves that double the cell, at q = (1/2, 1/2, 0), is 46 cm⁻¹, moving the atoms mostly perpendicular to c, with 45% of its kinetic energy on Se, 38% on Sn and 17% on Fe.", "At 600 K its phonons are strongly damped. Heat then also shifts their frequencies, which is left out, and can change the value by a third or more.", "A separate calculation of its harmonic spectrum, by frozen waves, found no imaginary mode at its own wavevectors.", "The remaining notes are on the crystal's structure and ground state.", "Without a U, the gap in r²SCAN of a compound with moments on an open d shell can be several times too narrow."]}, "run_times": {"this_property": ["Drawing of randomly displaced supercells: 1 s on 4 vCPUs (Intel Xeon).", "r²SCAN single point, 72 runs (spin-polarised): from 91 s (48 atoms, 18 k-points) to 7.2 min (80 atoms, 36 k-points) on 16 vCPUs (AMD EPYC), summing to 3.9 h.", "PBEsol+U single point, 4 runs (16 atoms, spin-polarised): from 16 s (16 k-points, light settings) to 45 s (36 k-points) on 4 vCPUs (AMD EPYC), summing to 2.0 min.", "PBEsol+U single point (16 atoms, 288 k-points, spin-polarised): 52 s on 16 vCPUs (AMD EPYC).", "PBEsol+U search for the lowest filling of the orbitals, 2 runs (16 atoms, 8 k-points, spin-polarised, light settings): 10 to 93 s each on 4 vCPUs (AMD EPYC).", "PBEsol+U relaxation (16 atoms, 128 k-points, spin-polarised, 5 steps): 49 s on 16 vCPUs (AMD EPYC).", "PBEsol+U single point with band energies, 2 runs (16 atoms, 288 k-points, spin-polarised): 42 s (bands at 4 k-points) and 81 s (bands at 108 k-points) on 16 vCPUs (AMD EPYC).", "phono3py and FourPhonon, phonon Boltzmann transport with three-phonon scattering and randomly sampled four-phonon processes, after a fit of force constants to given forces (8 atoms, 1,210 three-phonon q-points): 2.3 min on 16 vCPUs (Intel Xeon).", "Together these used 65 vCPU-hours."]}}